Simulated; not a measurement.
{"formula": "Sr2ZrO4", "space_group": "Pbam", "property": "electronic permittivity and Born charges", "method": {"name": "HSE06 perturbation theory, with the ions held, on the structure from r²SCAN", "program": "dft", "known_error": "In our tests of HSE06 on 19 crystals without moments, the electronic permittivity was typically 2% from the measured one, and at worst 35% too low."}, "notes": ["Those differ slightly, which adds to the error of any difference between the runs, and can by itself fail a check.", "The indices and the reflectance, at normal incidence, hold well below the gap and above the vibrations, and the polarisability is by Clausius and Mossotti's relation. A single permittivity is a mean over directions, and the single index and the reflectance follow from the mean electronic permittivity. The principal indices are listed lowest first, and the birefringence is their spread.", "Tensors have x along a and y in the plane of a and b, and a Born tensor is that of the atom at its site's listed position, with a row for each direction of the field. An element's sites are numbered in the structure's order.", "The structure's stability wasn't tested in HSE06.", "The remaining notes are on the crystal's structure and ground state.", "The gap in r²SCAN is typically 20 to 30% too narrow, by our tests."], "caution": "Some of these results are doubtful; see the notes after them.", "values": {"electronic_permittivity": 3.61, "refractive_index": 1.9, "principal_refractive_indices": [1.868, 1.886, 1.945], "birefringence": 0.078, "reflectance_below_the_gap": 0.096, "electronic_polarisability_Å3_per_formula_unit": 11.6, "electronic_permittivity_tensor": [[3.49, 0, 0], [0, 3.56, 0], [0, 0, 3.78]], "born_charges_e": [{"site": "Sr", "mean": 2.46, "tensor": [[2.79, 0.22, 0], [0.42, 2.37, 0], [0, 0, 2.23]]}, {"site": "Zr", "mean": 4.87, "tensor": [[3.64, -0.44, 0], [-0.59, 4.96, 0], [0, 0, 6.02]]}, {"site": "O1", "mean": -2.46, "tensor": [[-2.42, -0.36, 0], [-0.29, -1.9, 0], [0, 0, -3.08]]}, {"site": "O2", "mean": -2.43, "tensor": [[-2.19, 0.33, 0], [0.49, -2.95, 0], [0, 0, -2.16]]}]}, "structure": {"cell": {"a": 6.052, "b": 10.252, "c": 3.381}, "sites": [["Sr", "4g", 0.0669, 0.3204, 0], ["Zr", "2b", 0, 0, 0.5], ["O", "4g", 0.2146, 0.0458, 0], ["O", "4h", 0.1322, 0.8139, 0.5]], "relaxed_in": "r²SCAN", "starting_structure": "a calculated one from the Open Quantum Materials Database"}, "ground_state": {"method": "r²SCAN", "program": "dft", "energy_above_hull_meV_per_atom": 30, "magnetic_order": "none"}, "notes_on_the_results": {"notes": ["The field's k-mesh was a little too coarse. So HSE06's response is corrected by two thirds of the change that r²SCAN shows from that mesh to a converged one, since HSE06's electronic permittivity changed by about that share in our tests. Uncorrected, the mean electronic permittivity is 3.58.", "The remaining notes are on the crystal's structure and ground state.", "Another structure of this formula, one built by analogy in space group P4_2/ncm, lies 15 meV per atom below the crystal."]}, "run_times": {"this_property": ["HSE06 single point (14 atoms, 12 k-points): 7 s on 16 vCPUs (AMD EPYC).", "HSE06 DFPT permittivity and Born charges with their ground state (14 atoms, 12 k-points): 4.1 min on 16 vCPUs (AMD EPYC).", "r²SCAN DFPT permittivity and Born charges with their ground state (14 atoms, 12 k-points): 29 s on 4 vCPUs (AMD EPYC).", "r²SCAN DFPT permittivity and Born charges with their ground state (14 atoms, 48 k-points, further k-points of its own for the field's response): 9 s on 16 vCPUs (AMD EPYC).", "Together these used 72 vCPU-minutes."]}}